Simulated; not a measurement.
{"series": "NH, at the vacancy that O134 leaves in a stack of amorphous Al₂O₃ on amorphous InGa₃Zn₂O₈, and in stacks made from the same glass, by the channel's share of In among In and Ga", "what_changes": "the channel's share of In among In and Ga, and with it the glass's own bonds and built-in field, as it rearranged when its cations were replaced. So a change between members is partly an accident of this small cell, and needn't have the sign of the mean over a film", "about": "These values are gathered from the members' own records, and the series may have further members that aren't given here. A pair of members is compared in the methods that have both. The methods disagree on it if two put it in opposite orders, each by more than any stated margin, and it's otherwise too close to tell if one is within that margin. Signs are counted likewise. A percentage is null where the mean size is within the margin. Agreement between methods doesn't show that they're right.", "quantities": [{"quantity": "the binding energy against the free atoms or radicals, in eV, with the Fermi level at mid-gap in the material that each member names"}, {"quantity": "the energy that passivation takes up, in eV, with atoms exchanged with their elements and the Fermi level at mid-gap in the material that each member names"}, {"quantity": "the level +2/+1 with the passivant, in eV over the valence edge of the material that each member names", "methods_and_checks": [{"for": ["25%: a vacancy of O, with amorphous InGa₃Zn₂O₈"], "about": "Plane-wave PAW DFT, with waves that fade out about a cutoff of 510 eV and end at 561, the one k-point (¼, ¼, ¼) and 0.01 eV of Gaussian smearing. The meta-GGA r²SCAN and the screened hybrid HSE06 each relaxed all the atoms, at a fixed lattice. The learned potential PET-MAD proposed the forms. Each defect is in its lowest held charge, and a group such as OH is whole unless a note says otherwise. A layer's band edges are calculated apart, in the same functional on a k-mesh, and lined up by the potential at its inner atoms. They are the bulk material's, and lack a thin layer's confinement, though a monolayer's are those of the lone sheet. A crystal's have r²SCAN's shift from spin–orbit coupling, which nothing else has, and a glass's lie in the tails of its bands. Against 10 measured activation energies of H₂'s reaction with dangling bonds and of the H's loss, with zero-point terms, HSE06 was 0.35 eV off on average (16% of their size). That missed our marks, but beat predicting no change between like cases. The others' mean misses were: HISS 0.36 eV (17%), r²SCAN 0.39 eV (18%). At the Si and Ge of a channel, its barriers counted from H₂ in the gas were on average 0.33 eV too low (21%), and its energies to free an H atom 0.48 eV too high (18%). Some of the measured barriers count from H₂ dissolved in the oxide, which could move that first error by 0.1 eV (6%) either way. Those are all in Si, SiGe, SiC or SiO₂, and no other material's, passivant's or step's energy was checked. r²SCAN's anharmonic X–H stretches were on average 2.6% from 12 measured ones, some of them on free surfaces. That failed our check, as it did no better between like cases than predicting no change. Against 10 measured levels of dangling bonds at Si and SiC under SiO₂, HSE06 was 0.58 eV off on average (28% of the gap). That failed our check, as it did no better between like cases than predicting no change. On Si its +1/0 levels were on average 0.31 eV too low (28%), and its 0/−1 levels 0.13 eV too high (12%). On SiC those of a C adatom over a second-layer C, which may not be the measured centre, were 2.01 eV too high (62%). Against 46 measured levels of main-group defects in bulk crystals, placed in the middle of such stacks' channels, HSE06 gave a value for 43, and was 0.13 eV off on average (7% of the gap). That missed our marks, but beat predicting no change between like cases. Against 24 measured levels of transition metals placed likewise, HSE06 was 0.18 eV off on average (13% of the gap). That passed our check. Against 9 measured levels in insulators, which are less surely assigned, HSE06 gave a value for 7, and was 0.54 eV off on average (8% of the insulator's calculated gap), mostly too low. That missed our marks, but beat predicting no change between like cases. Against 36 measured valence offsets at insulators, HSE06 was 0.73 eV off on average (36% of their size), mostly too low. That missed our marks, but beat predicting no change between like cases. HSE06's isotropic hyperfine couplings were a median of 22% from 9 measured ones. That missed our marks, but beat predicting no change between like cases."}, {"for": ["50%: a vacancy of O, with amorphous InGaZnO₄"], "about": "Plane-wave PAW DFT, with waves that fade out about a cutoff of 510 eV and end at 561, the one k-point (¼, ¼, ¼) and 0.01 eV of Gaussian smearing. The meta-GGA r²SCAN and the screened hybrid HSE06 each relaxed all the atoms, at a fixed lattice. The learned potential PET-MAD proposed the forms. Each defect is in its lowest held charge, and a group such as OH is whole unless a note says otherwise. A layer's band edges are calculated apart, in the same functional on a k-mesh, and lined up by the potential at its inner atoms. They are the bulk material's, and lack a thin layer's confinement, though a monolayer's are those of the lone sheet. A crystal's have r²SCAN's shift from spin–orbit coupling, which nothing else has, and a glass's lie in the tails of its bands. Against 10 measured activation energies of H₂'s reaction with dangling bonds and of the H's loss, with zero-point terms, HSE06 was 0.35 eV off on average (16% of their size). That missed our marks, but beat predicting no change between like cases. The others' mean misses were: HISS 0.36 eV (17%), r²SCAN 0.39 eV (18%). At the Si and Ge of a channel, its barriers counted from H₂ in the gas were on average 0.33 eV too low (21%), and its energies to free an H atom 0.48 eV too high (18%). Some of the measured barriers count from H₂ dissolved in the oxide, which could move that first error by 0.1 eV (6%) either way. Those are all in Si, SiGe, SiC or SiO₂, and no other material's, passivant's or step's energy was checked. r²SCAN's anharmonic X–H stretches were on average 2.6% from 12 measured ones, some of them on free surfaces. That failed our check, as it did no better between like cases than predicting no change. Against 10 measured levels of dangling bonds at Si and SiC under SiO₂, HSE06 was 0.58 eV off on average (28% of the gap). That failed our check, as it did no better between like cases than predicting no change. On Si its +1/0 levels were on average 0.31 eV too low (28%), and its 0/−1 levels 0.13 eV too high (12%). On SiC those of a C adatom over a second-layer C, which may not be the measured centre, were 2.01 eV too high (62%). Against 46 measured levels of main-group defects in bulk crystals, placed in the middle of such stacks' channels, HSE06 gave a value for 43, and was 0.13 eV off on average (7% of the gap). That missed our marks, but beat predicting no change between like cases. Against 24 measured levels of transition metals placed likewise, HSE06 was 0.18 eV off on average (13% of the gap). That passed our check. Against 9 measured levels in insulators, which are less surely assigned, HSE06 gave a value for 7, and was 0.54 eV off on average (8% of the insulator's calculated gap), mostly too low. That missed our marks, but beat predicting no change between like cases. Against 36 measured valence offsets at insulators, HSE06 was 0.73 eV off on average (36% of their size), mostly too low. That missed our marks, but beat predicting no change between like cases. HSE06's isotropic hyperfine couplings were a median of 22% from 9 measured ones. That missed our marks, but beat predicting no change between like cases."}], "members": [{"member": "25%: a vacancy of O, with amorphous InGa₃Zn₂O₈", "note": "In HSE06 these two charges are never the lowest together. With the passivant: In HSE06 these atoms have left their sites in the clean stack, by up to 1.6 Å: in charge +2, +1 and 0, Al179. The energies and levels of such a charge include that rearrangement. ", "HSE06": 2.43, "HISS": 2.94, "TASK": 1.12, "r²SCAN": 1.33}, {"member": "50%: a vacancy of O, with amorphous InGaZnO₄", "note": "In HSE06 these two charges are never the lowest together. In HSE06's charge +6 the group has come apart, as H272 has left it. In HSE06's charge +6 the passivant has left the vacancy's neighbours, and bonds only to O106 and O112. That charge's energies and levels are those of the open vacancy with the passivant beside it. In HSE06's charge +5 the group has come apart, as H272 has left it. In HSE06's charge +5 the passivant has left the vacancy's neighbours, and bonds only to O106 and O112. That charge's energies and levels are those of the open vacancy with the passivant beside it. In HSE06's charge +4 the group has come apart, as H272 has left it. In HSE06's charge +3 the group has come apart, as H272 has left it. In HSE06's charge +2 the group has come apart, as H272 has left it. In HSE06's charge +1 the group has come apart, as H272 has left it. In HSE06's charge 0 the group has come apart, as H272 has left it. With the passivant: In r²SCAN the search found a lower electronic state for charge +4, whose energy is given without a relaxation of its own. With the passivant: In HSE06 these atoms have left their sites in the clean stack, by up to 1.8 Å: in charge +6 and +5, Zn47 and Al179; in charge +4, N271 and Zn47; in charge +3, N271. The energies and levels of such a charge include that rearrangement. With the passivant: In charge +6 and +4 the atoms ended in different forms in HSE06 and r²SCAN, so part of their difference is one of structure. With the passivant: In HSE06's charge +6 and +4 the stack has rebonded well beyond the defect, and an atom over 5 Å away has moved by over 1 Å. Its energy and levels include that rearrangement. With the passivant: In HSE06 the far atoms' potential fits the model of charge +6, +5 and +4 poorly, so its correction is less sure.", "HSE06": 1.08, "HISS": 1.5, "TASK": -0.1, "r²SCAN": 0.04}], "agreement": {"margin": 0.05, "HISS against HSE06": {"on_each_member's_sign": {"agree": 2, "disagree": 0}, "on_each_pair's_order": {"agree": 1, "disagree": 0}, "mean_difference": 0.465, "mean_absolute_difference_as_percent_of_the_mean_size": 26.5, "mean_absolute_difference_in_changes_between_members_as_percent_of_their_mean_size": 6.7}, "TASK against HSE06": {"on_each_member's_sign": {"agree": 1, "disagree": 1}, "on_each_pair's_order": {"agree": 1, "disagree": 0}, "mean_difference": -1.25, "mean_absolute_difference_as_percent_of_the_mean_size": 70.9, "mean_absolute_difference_in_changes_between_members_as_percent_of_their_mean_size": 9.6}, "r²SCAN against HSE06": {"on_each_member's_sign": {"agree": 1, "disagree": 0, "too_close_to_tell": 1}, "on_each_pair's_order": {"agree": 1, "disagree": 0}, "mean_difference": -1.07, "mean_absolute_difference_as_percent_of_the_mean_size": 61.0, "mean_absolute_difference_in_changes_between_members_as_percent_of_their_mean_size": 4.4}}}, {"quantity": "the level +2/0 with the passivant, in eV over the valence edge of the material that each member names", "methods_and_checks": ["Plane-wave PAW DFT, with waves that fade out about a cutoff of 510 eV and end at 561, the one k-point (¼, ¼, ¼) and 0.01 eV of Gaussian smearing. The meta-GGA r²SCAN and the screened hybrid HSE06 each relaxed all the atoms, at a fixed lattice. The learned potential PET-MAD proposed the forms. Each defect is in its lowest held charge, and a group such as OH is whole unless a note says otherwise. A layer's band edges are calculated apart, in the same functional on a k-mesh, and lined up by the potential at its inner atoms. They are the bulk material's, and lack a thin layer's confinement, though a monolayer's are those of the lone sheet. A crystal's have r²SCAN's shift from spin–orbit coupling, which nothing else has, and a glass's lie in the tails of its bands. Against 10 measured activation energies of H₂'s reaction with dangling bonds and of the H's loss, with zero-point terms, HSE06 was 0.35 eV off on average (16% of their size). That missed our marks, but beat predicting no change between like cases. The others' mean misses were: HISS 0.36 eV (17%), r²SCAN 0.39 eV (18%). At the Si and Ge of a channel, its barriers counted from H₂ in the gas were on average 0.33 eV too low (21%), and its energies to free an H atom 0.48 eV too high (18%). Some of the measured barriers count from H₂ dissolved in the oxide, which could move that first error by 0.1 eV (6%) either way. Those are all in Si, SiGe, SiC or SiO₂, and no other material's, passivant's or step's energy was checked. r²SCAN's anharmonic X–H stretches were on average 2.6% from 12 measured ones, some of them on free surfaces. That failed our check, as it did no better between like cases than predicting no change. Against 10 measured levels of dangling bonds at Si and SiC under SiO₂, HSE06 was 0.58 eV off on average (28% of the gap). That failed our check, as it did no better between like cases than predicting no change. On Si its +1/0 levels were on average 0.31 eV too low (28%), and its 0/−1 levels 0.13 eV too high (12%). On SiC those of a C adatom over a second-layer C, which may not be the measured centre, were 2.01 eV too high (62%). Against 46 measured levels of main-group defects in bulk crystals, placed in the middle of such stacks' channels, HSE06 gave a value for 43, and was 0.13 eV off on average (7% of the gap). That missed our marks, but beat predicting no change between like cases. Against 24 measured levels of transition metals placed likewise, HSE06 was 0.18 eV off on average (13% of the gap). That passed our check. Against 9 measured levels in insulators, which are less surely assigned, HSE06 gave a value for 7, and was 0.54 eV off on average (8% of the insulator's calculated gap), mostly too low. That missed our marks, but beat predicting no change between like cases. Against 36 measured valence offsets at insulators, HSE06 was 0.73 eV off on average (36% of their size), mostly too low. That missed our marks, but beat predicting no change between like cases. HSE06's isotropic hyperfine couplings were a median of 22% from 9 measured ones. That missed our marks, but beat predicting no change between like cases."], "members": [{"member": "25%: a vacancy of O, with amorphous InGa₃Zn₂O₈", "note": "With the passivant: In HSE06 these atoms have left their sites in the clean stack, by up to 1.6 Å: in charge +2, +1 and 0, Al179. The energies and levels of such a charge include that rearrangement. ", "HISS": 1.92, "TASK": 0.31}, {"member": "75%: a vacancy of O, with amorphous In₃GaZn₂O₈", "note": "In HSE06 these two charges are never the lowest together. In HSE06's charge +6 the group has come apart, as H272 has left it. In HSE06's charge +6 the passivant has left the vacancy's neighbours, and bonds only to O112 and O84. That charge's energies and levels are those of the open vacancy with the passivant beside it. In HSE06's charge +5 the group has come apart, as H272 has left it. In HSE06's charge +5 the passivant has left the vacancy's neighbours, and bonds only to O112. That charge's energies and levels are those of the open vacancy with the passivant beside it. In HSE06's charge +4 the group has come apart, as H272 has left it. In HSE06's charge +3 the group has come apart, as H272 has left it. In HSE06's charge +2 the group has come apart, as H272 has left it. With the passivant: In HSE06 these atoms have left their sites in the clean stack, by up to 2.6 Å: in charge +6 and +5, Al179; in charge +4, N271 and Al179. The energies and levels of such a charge include that rearrangement. With the passivant: In HSE06 the far atoms' potential fits the model of charge +6 poorly, so its correction is less sure.", "HSE06": 1.11, "TASK": -0.16, "r²SCAN": 0.13}]}, {"quantity": "the level +1/0 with the passivant, in eV over the valence edge of the material that each member names", "methods_and_checks": [{"for": ["25%: a vacancy of O, with amorphous InGa₃Zn₂O₈"], "about": "Plane-wave PAW DFT, with waves that fade out about a cutoff of 510 eV and end at 561, the one k-point (¼, ¼, ¼) and 0.01 eV of Gaussian smearing. The meta-GGA r²SCAN and the screened hybrid HSE06 each relaxed all the atoms, at a fixed lattice. The learned potential PET-MAD proposed the forms. Each defect is in its lowest held charge, and a group such as OH is whole unless a note says otherwise. A layer's band edges are calculated apart, in the same functional on a k-mesh, and lined up by the potential at its inner atoms. They are the bulk material's, and lack a thin layer's confinement, though a monolayer's are those of the lone sheet. A crystal's have r²SCAN's shift from spin–orbit coupling, which nothing else has, and a glass's lie in the tails of its bands. Against 10 measured activation energies of H₂'s reaction with dangling bonds and of the H's loss, with zero-point terms, HSE06 was 0.35 eV off on average (16% of their size). That missed our marks, but beat predicting no change between like cases. The others' mean misses were: HISS 0.36 eV (17%), r²SCAN 0.39 eV (18%). At the Si and Ge of a channel, its barriers counted from H₂ in the gas were on average 0.33 eV too low (21%), and its energies to free an H atom 0.48 eV too high (18%). Some of the measured barriers count from H₂ dissolved in the oxide, which could move that first error by 0.1 eV (6%) either way. Those are all in Si, SiGe, SiC or SiO₂, and no other material's, passivant's or step's energy was checked. r²SCAN's anharmonic X–H stretches were on average 2.6% from 12 measured ones, some of them on free surfaces. That failed our check, as it did no better between like cases than predicting no change. Against 10 measured levels of dangling bonds at Si and SiC under SiO₂, HSE06 was 0.58 eV off on average (28% of the gap). That failed our check, as it did no better between like cases than predicting no change. On Si its +1/0 levels were on average 0.31 eV too low (28%), and its 0/−1 levels 0.13 eV too high (12%). On SiC those of a C adatom over a second-layer C, which may not be the measured centre, were 2.01 eV too high (62%). Against 46 measured levels of main-group defects in bulk crystals, placed in the middle of such stacks' channels, HSE06 gave a value for 43, and was 0.13 eV off on average (7% of the gap). That missed our marks, but beat predicting no change between like cases. Against 24 measured levels of transition metals placed likewise, HSE06 was 0.18 eV off on average (13% of the gap). That passed our check. Against 9 measured levels in insulators, which are less surely assigned, HSE06 gave a value for 7, and was 0.54 eV off on average (8% of the insulator's calculated gap), mostly too low. That missed our marks, but beat predicting no change between like cases. Against 36 measured valence offsets at insulators, HSE06 was 0.73 eV off on average (36% of their size), mostly too low. That missed our marks, but beat predicting no change between like cases. HSE06's isotropic hyperfine couplings were a median of 22% from 9 measured ones. That missed our marks, but beat predicting no change between like cases."}, {"for": ["50%: a vacancy of O, with amorphous InGaZnO₄"], "about": "Plane-wave PAW DFT, with waves that fade out about a cutoff of 510 eV and end at 561, the one k-point (¼, ¼, ¼) and 0.01 eV of Gaussian smearing. The meta-GGA r²SCAN and the screened hybrid HSE06 each relaxed all the atoms, at a fixed lattice. The learned potential PET-MAD proposed the forms. Each defect is in its lowest held charge, and a group such as OH is whole unless a note says otherwise. A layer's band edges are calculated apart, in the same functional on a k-mesh, and lined up by the potential at its inner atoms. They are the bulk material's, and lack a thin layer's confinement, though a monolayer's are those of the lone sheet. A crystal's have r²SCAN's shift from spin–orbit coupling, which nothing else has, and a glass's lie in the tails of its bands. Against 10 measured activation energies of H₂'s reaction with dangling bonds and of the H's loss, with zero-point terms, HSE06 was 0.35 eV off on average (16% of their size). That missed our marks, but beat predicting no change between like cases. The others' mean misses were: HISS 0.36 eV (17%), r²SCAN 0.39 eV (18%). At the Si and Ge of a channel, its barriers counted from H₂ in the gas were on average 0.33 eV too low (21%), and its energies to free an H atom 0.48 eV too high (18%). Some of the measured barriers count from H₂ dissolved in the oxide, which could move that first error by 0.1 eV (6%) either way. Those are all in Si, SiGe, SiC or SiO₂, and no other material's, passivant's or step's energy was checked. r²SCAN's anharmonic X–H stretches were on average 2.6% from 12 measured ones, some of them on free surfaces. That failed our check, as it did no better between like cases than predicting no change. Against 10 measured levels of dangling bonds at Si and SiC under SiO₂, HSE06 was 0.58 eV off on average (28% of the gap). That failed our check, as it did no better between like cases than predicting no change. On Si its +1/0 levels were on average 0.31 eV too low (28%), and its 0/−1 levels 0.13 eV too high (12%). On SiC those of a C adatom over a second-layer C, which may not be the measured centre, were 2.01 eV too high (62%). Against 46 measured levels of main-group defects in bulk crystals, placed in the middle of such stacks' channels, HSE06 gave a value for 43, and was 0.13 eV off on average (7% of the gap). That missed our marks, but beat predicting no change between like cases. Against 24 measured levels of transition metals placed likewise, HSE06 was 0.18 eV off on average (13% of the gap). That passed our check. Against 9 measured levels in insulators, which are less surely assigned, HSE06 gave a value for 7, and was 0.54 eV off on average (8% of the insulator's calculated gap), mostly too low. That missed our marks, but beat predicting no change between like cases. Against 36 measured valence offsets at insulators, HSE06 was 0.73 eV off on average (36% of their size), mostly too low. That missed our marks, but beat predicting no change between like cases. HSE06's isotropic hyperfine couplings were a median of 22% from 9 measured ones. That missed our marks, but beat predicting no change between like cases."}], "members": [{"member": "25%: a vacancy of O, with amorphous InGa₃Zn₂O₈", "note": "In HSE06 these two charges are never the lowest together. With the passivant: In HSE06 these atoms have left their sites in the clean stack, by up to 1.6 Å: in charge +2, +1 and 0, Al179. The energies and levels of such a charge include that rearrangement. ", "HSE06": 0.4, "HISS": 0.89, "TASK": -0.5, "r²SCAN": -0.37}, {"member": "50%: a vacancy of O, with amorphous InGaZnO₄", "note": "In HSE06 these two charges are never the lowest together. In HSE06's charge +6 the group has come apart, as H272 has left it. In HSE06's charge +6 the passivant has left the vacancy's neighbours, and bonds only to O106 and O112. That charge's energies and levels are those of the open vacancy with the passivant beside it. In HSE06's charge +5 the group has come apart, as H272 has left it. In HSE06's charge +5 the passivant has left the vacancy's neighbours, and bonds only to O106 and O112. That charge's energies and levels are those of the open vacancy with the passivant beside it. In HSE06's charge +4 the group has come apart, as H272 has left it. In HSE06's charge +3 the group has come apart, as H272 has left it. In HSE06's charge +2 the group has come apart, as H272 has left it. In HSE06's charge +1 the group has come apart, as H272 has left it. In HSE06's charge 0 the group has come apart, as H272 has left it. With the passivant: In r²SCAN the search found a lower electronic state for charge +4, whose energy is given without a relaxation of its own. With the passivant: In HSE06 these atoms have left their sites in the clean stack, by up to 1.8 Å: in charge +6 and +5, Zn47 and Al179; in charge +4, N271 and Zn47; in charge +3, N271. The energies and levels of such a charge include that rearrangement. With the passivant: In charge +6 and +4 the atoms ended in different forms in HSE06 and r²SCAN, so part of their difference is one of structure. With the passivant: In HSE06's charge +6 and +4 the stack has rebonded well beyond the defect, and an atom over 5 Å away has moved by over 1 Å. Its energy and levels include that rearrangement. With the passivant: In HSE06 the far atoms' potential fits the model of charge +6, +5 and +4 poorly, so its correction is less sure.", "HSE06": 1.24, "HISS": 1.71, "TASK": 0.59, "r²SCAN": 0.56}], "agreement": {"margin": 0.05, "HISS against HSE06": {"on_each_member's_sign": {"agree": 2, "disagree": 0}, "on_each_pair's_order": {"agree": 1, "disagree": 0}, "mean_absolute_difference_as_percent_of_the_mean_size": 58.5, "mean_absolute_difference_in_changes_between_members_as_percent_of_their_mean_size": 2.4}, "TASK against HSE06": {"on_each_member's_sign": {"agree": 1, "disagree": 1}, "on_each_pair's_order": {"agree": 1, "disagree": 0}, "mean_difference": -0.775, "mean_absolute_difference_as_percent_of_the_mean_size": 94.5, "mean_absolute_difference_in_changes_between_members_as_percent_of_their_mean_size": 29.8}, "r²SCAN against HSE06": {"on_each_member's_sign": {"agree": 1, "disagree": 1}, "on_each_pair's_order": {"agree": 1, "disagree": 0}, "mean_difference": -0.725, "mean_absolute_difference_as_percent_of_the_mean_size": 88.4, "mean_absolute_difference_in_changes_between_members_as_percent_of_their_mean_size": 10.7}}}, {"quantity": "the level +6/+5 with the passivant, in eV over the valence edge of the material that each member names", "methods_and_checks": [{"for": ["50%: a vacancy of O, with amorphous InGaZnO₄"], "about": "Plane-wave PAW DFT, with waves that fade out about a cutoff of 510 eV and end at 561, the one k-point (¼, ¼, ¼) and 0.01 eV of Gaussian smearing. The meta-GGA r²SCAN and the screened hybrid HSE06 each relaxed all the atoms, at a fixed lattice. The learned potential PET-MAD proposed the forms. Each defect is in its lowest held charge, and a group such as OH is whole unless a note says otherwise. A layer's band edges are calculated apart, in the same functional on a k-mesh, and lined up by the potential at its inner atoms. They are the bulk material's, and lack a thin layer's confinement, though a monolayer's are those of the lone sheet. A crystal's have r²SCAN's shift from spin–orbit coupling, which nothing else has, and a glass's lie in the tails of its bands. Against 10 measured activation energies of H₂'s reaction with dangling bonds and of the H's loss, with zero-point terms, HSE06 was 0.35 eV off on average (16% of their size). That missed our marks, but beat predicting no change between like cases. The others' mean misses were: HISS 0.36 eV (17%), r²SCAN 0.39 eV (18%). At the Si and Ge of a channel, its barriers counted from H₂ in the gas were on average 0.33 eV too low (21%), and its energies to free an H atom 0.48 eV too high (18%). Some of the measured barriers count from H₂ dissolved in the oxide, which could move that first error by 0.1 eV (6%) either way. Those are all in Si, SiGe, SiC or SiO₂, and no other material's, passivant's or step's energy was checked. r²SCAN's anharmonic X–H stretches were on average 2.6% from 12 measured ones, some of them on free surfaces. That failed our check, as it did no better between like cases than predicting no change. Against 10 measured levels of dangling bonds at Si and SiC under SiO₂, HSE06 was 0.58 eV off on average (28% of the gap). That failed our check, as it did no better between like cases than predicting no change. On Si its +1/0 levels were on average 0.31 eV too low (28%), and its 0/−1 levels 0.13 eV too high (12%). On SiC those of a C adatom over a second-layer C, which may not be the measured centre, were 2.01 eV too high (62%). Against 46 measured levels of main-group defects in bulk crystals, placed in the middle of such stacks' channels, HSE06 gave a value for 43, and was 0.13 eV off on average (7% of the gap). That missed our marks, but beat predicting no change between like cases. Against 24 measured levels of transition metals placed likewise, HSE06 was 0.18 eV off on average (13% of the gap). That passed our check. Against 9 measured levels in insulators, which are less surely assigned, HSE06 gave a value for 7, and was 0.54 eV off on average (8% of the insulator's calculated gap), mostly too low. That missed our marks, but beat predicting no change between like cases. Against 36 measured valence offsets at insulators, HSE06 was 0.73 eV off on average (36% of their size), mostly too low. That missed our marks, but beat predicting no change between like cases. HSE06's isotropic hyperfine couplings were a median of 22% from 9 measured ones. That missed our marks, but beat predicting no change between like cases."}, {"for": ["75%: a vacancy of O, with amorphous In₃GaZn₂O₈"], "about": "Plane-wave PAW DFT, with waves that fade out about a cutoff of 510 eV and end at 561, the one k-point (¼, ¼, ¼) and 0.01 eV of Gaussian smearing. The meta-GGA r²SCAN and the screened hybrid HSE06 each relaxed all the atoms, at a fixed lattice. The learned potential PET-MAD proposed the forms. Each defect is in its lowest held charge, and a group such as OH is whole unless a note says otherwise. A layer's band edges are calculated apart, in the same functional on a k-mesh, and lined up by the potential at its inner atoms. They are the bulk material's, and lack a thin layer's confinement, though a monolayer's are those of the lone sheet. A crystal's have r²SCAN's shift from spin–orbit coupling, which nothing else has, and a glass's lie in the tails of its bands. Against 10 measured activation energies of H₂'s reaction with dangling bonds and of the H's loss, with zero-point terms, HSE06 was 0.35 eV off on average (16% of their size). That missed our marks, but beat predicting no change between like cases. The others' mean misses were: HISS 0.36 eV (17%), r²SCAN 0.39 eV (18%). At the Si and Ge of a channel, its barriers counted from H₂ in the gas were on average 0.33 eV too low (21%), and its energies to free an H atom 0.48 eV too high (18%). Some of the measured barriers count from H₂ dissolved in the oxide, which could move that first error by 0.1 eV (6%) either way. Those are all in Si, SiGe, SiC or SiO₂, and no other material's, passivant's or step's energy was checked. r²SCAN's anharmonic X–H stretches were on average 2.6% from 12 measured ones, some of them on free surfaces. That failed our check, as it did no better between like cases than predicting no change. Against 10 measured levels of dangling bonds at Si and SiC under SiO₂, HSE06 was 0.58 eV off on average (28% of the gap). That failed our check, as it did no better between like cases than predicting no change. On Si its +1/0 levels were on average 0.31 eV too low (28%), and its 0/−1 levels 0.13 eV too high (12%). On SiC those of a C adatom over a second-layer C, which may not be the measured centre, were 2.01 eV too high (62%). Against 46 measured levels of main-group defects in bulk crystals, placed in the middle of such stacks' channels, HSE06 gave a value for 43, and was 0.13 eV off on average (7% of the gap). That missed our marks, but beat predicting no change between like cases. Against 24 measured levels of transition metals placed likewise, HSE06 was 0.18 eV off on average (13% of the gap). That passed our check. Against 9 measured levels in insulators, which are less surely assigned, HSE06 gave a value for 7, and was 0.54 eV off on average (8% of the insulator's calculated gap), mostly too low. That missed our marks, but beat predicting no change between like cases. Against 36 measured valence offsets at insulators, HSE06 was 0.73 eV off on average (36% of their size), mostly too low. That missed our marks, but beat predicting no change between like cases. HSE06's isotropic hyperfine couplings were a median of 22% from 9 measured ones. That missed our marks, but beat predicting no change between like cases."}], "members": [{"member": "50%: a vacancy of O, with amorphous InGaZnO₄", "note": "In HSE06's charge +6 the group has come apart, as H272 has left it. In HSE06's charge +6 the passivant has left the vacancy's neighbours, and bonds only to O106 and O112. That charge's energies and levels are those of the open vacancy with the passivant beside it. In HSE06's charge +5 the group has come apart, as H272 has left it. In HSE06's charge +5 the passivant has left the vacancy's neighbours, and bonds only to O106 and O112. That charge's energies and levels are those of the open vacancy with the passivant beside it. In HSE06's charge +4 the group has come apart, as H272 has left it. In HSE06's charge +3 the group has come apart, as H272 has left it. In HSE06's charge +2 the group has come apart, as H272 has left it. In HSE06's charge +1 the group has come apart, as H272 has left it. In HSE06's charge 0 the group has come apart, as H272 has left it. With the passivant: In r²SCAN the search found a lower electronic state for charge +4, whose energy is given without a relaxation of its own. With the passivant: In HSE06 these atoms have left their sites in the clean stack, by up to 1.8 Å: in charge +6 and +5, Zn47 and Al179; in charge +4, N271 and Zn47; in charge +3, N271. The energies and levels of such a charge include that rearrangement. With the passivant: In charge +6 and +4 the atoms ended in different forms in HSE06 and r²SCAN, so part of their difference is one of structure. With the passivant: In HSE06's charge +6 and +4 the stack has rebonded well beyond the defect, and an atom over 5 Å away has moved by over 1 Å. Its energy and levels include that rearrangement. With the passivant: In HSE06 the far atoms' potential fits the model of charge +6, +5 and +4 poorly, so its correction is less sure.", "HSE06": 0.54, "HISS": 0.93, "TASK": -0.46, "r²SCAN": -0.45}, {"member": "75%: a vacancy of O, with amorphous In₃GaZn₂O₈", "note": "In HSE06's charge +6 the group has come apart, as H272 has left it. In HSE06's charge +6 the passivant has left the vacancy's neighbours, and bonds only to O112 and O84. That charge's energies and levels are those of the open vacancy with the passivant beside it. In HSE06's charge +5 the group has come apart, as H272 has left it. In HSE06's charge +5 the passivant has left the vacancy's neighbours, and bonds only to O112. That charge's energies and levels are those of the open vacancy with the passivant beside it. In HSE06's charge +4 the group has come apart, as H272 has left it. In HSE06's charge +3 the group has come apart, as H272 has left it. In HSE06's charge +2 the group has come apart, as H272 has left it. With the passivant: In HSE06 these atoms have left their sites in the clean stack, by up to 2.6 Å: in charge +6 and +5, Al179; in charge +4, N271 and Al179. The energies and levels of such a charge include that rearrangement. With the passivant: In HSE06 the far atoms' potential fits the model of charge +6 poorly, so its correction is less sure.", "HSE06": 0.9, "r²SCAN": -0.1}]}, {"quantity": "the level +5/+4 with the passivant, in eV over the valence edge of the material that each member names", "methods_and_checks": [{"for": ["50%: a vacancy of O, with amorphous InGaZnO₄"], "about": "Plane-wave PAW DFT, with waves that fade out about a cutoff of 510 eV and end at 561, the one k-point (¼, ¼, ¼) and 0.01 eV of Gaussian smearing. The meta-GGA r²SCAN and the screened hybrid HSE06 each relaxed all the atoms, at a fixed lattice. The learned potential PET-MAD proposed the forms. Each defect is in its lowest held charge, and a group such as OH is whole unless a note says otherwise. A layer's band edges are calculated apart, in the same functional on a k-mesh, and lined up by the potential at its inner atoms. They are the bulk material's, and lack a thin layer's confinement, though a monolayer's are those of the lone sheet. A crystal's have r²SCAN's shift from spin–orbit coupling, which nothing else has, and a glass's lie in the tails of its bands. Against 10 measured activation energies of H₂'s reaction with dangling bonds and of the H's loss, with zero-point terms, HSE06 was 0.35 eV off on average (16% of their size). That missed our marks, but beat predicting no change between like cases. The others' mean misses were: HISS 0.36 eV (17%), r²SCAN 0.39 eV (18%). At the Si and Ge of a channel, its barriers counted from H₂ in the gas were on average 0.33 eV too low (21%), and its energies to free an H atom 0.48 eV too high (18%). Some of the measured barriers count from H₂ dissolved in the oxide, which could move that first error by 0.1 eV (6%) either way. Those are all in Si, SiGe, SiC or SiO₂, and no other material's, passivant's or step's energy was checked. r²SCAN's anharmonic X–H stretches were on average 2.6% from 12 measured ones, some of them on free surfaces. That failed our check, as it did no better between like cases than predicting no change. Against 10 measured levels of dangling bonds at Si and SiC under SiO₂, HSE06 was 0.58 eV off on average (28% of the gap). That failed our check, as it did no better between like cases than predicting no change. On Si its +1/0 levels were on average 0.31 eV too low (28%), and its 0/−1 levels 0.13 eV too high (12%). On SiC those of a C adatom over a second-layer C, which may not be the measured centre, were 2.01 eV too high (62%). Against 46 measured levels of main-group defects in bulk crystals, placed in the middle of such stacks' channels, HSE06 gave a value for 43, and was 0.13 eV off on average (7% of the gap). That missed our marks, but beat predicting no change between like cases. Against 24 measured levels of transition metals placed likewise, HSE06 was 0.18 eV off on average (13% of the gap). That passed our check. Against 9 measured levels in insulators, which are less surely assigned, HSE06 gave a value for 7, and was 0.54 eV off on average (8% of the insulator's calculated gap), mostly too low. That missed our marks, but beat predicting no change between like cases. Against 36 measured valence offsets at insulators, HSE06 was 0.73 eV off on average (36% of their size), mostly too low. That missed our marks, but beat predicting no change between like cases. HSE06's isotropic hyperfine couplings were a median of 22% from 9 measured ones. That missed our marks, but beat predicting no change between like cases."}, {"for": ["75%: a vacancy of O, with amorphous In₃GaZn₂O₈"], "about": "Plane-wave PAW DFT, with waves that fade out about a cutoff of 510 eV and end at 561, the one k-point (¼, ¼, ¼) and 0.01 eV of Gaussian smearing. The meta-GGA r²SCAN and the screened hybrid HSE06 each relaxed all the atoms, at a fixed lattice. The learned potential PET-MAD proposed the forms. Each defect is in its lowest held charge, and a group such as OH is whole unless a note says otherwise. A layer's band edges are calculated apart, in the same functional on a k-mesh, and lined up by the potential at its inner atoms. They are the bulk material's, and lack a thin layer's confinement, though a monolayer's are those of the lone sheet. A crystal's have r²SCAN's shift from spin–orbit coupling, which nothing else has, and a glass's lie in the tails of its bands. Against 10 measured activation energies of H₂'s reaction with dangling bonds and of the H's loss, with zero-point terms, HSE06 was 0.35 eV off on average (16% of their size). That missed our marks, but beat predicting no change between like cases. The others' mean misses were: HISS 0.36 eV (17%), r²SCAN 0.39 eV (18%). At the Si and Ge of a channel, its barriers counted from H₂ in the gas were on average 0.33 eV too low (21%), and its energies to free an H atom 0.48 eV too high (18%). Some of the measured barriers count from H₂ dissolved in the oxide, which could move that first error by 0.1 eV (6%) either way. Those are all in Si, SiGe, SiC or SiO₂, and no other material's, passivant's or step's energy was checked. r²SCAN's anharmonic X–H stretches were on average 2.6% from 12 measured ones, some of them on free surfaces. That failed our check, as it did no better between like cases than predicting no change. Against 10 measured levels of dangling bonds at Si and SiC under SiO₂, HSE06 was 0.58 eV off on average (28% of the gap). That failed our check, as it did no better between like cases than predicting no change. On Si its +1/0 levels were on average 0.31 eV too low (28%), and its 0/−1 levels 0.13 eV too high (12%). On SiC those of a C adatom over a second-layer C, which may not be the measured centre, were 2.01 eV too high (62%). Against 46 measured levels of main-group defects in bulk crystals, placed in the middle of such stacks' channels, HSE06 gave a value for 43, and was 0.13 eV off on average (7% of the gap). That missed our marks, but beat predicting no change between like cases. Against 24 measured levels of transition metals placed likewise, HSE06 was 0.18 eV off on average (13% of the gap). That passed our check. Against 9 measured levels in insulators, which are less surely assigned, HSE06 gave a value for 7, and was 0.54 eV off on average (8% of the insulator's calculated gap), mostly too low. That missed our marks, but beat predicting no change between like cases. Against 36 measured valence offsets at insulators, HSE06 was 0.73 eV off on average (36% of their size), mostly too low. That missed our marks, but beat predicting no change between like cases. HSE06's isotropic hyperfine couplings were a median of 22% from 9 measured ones. That missed our marks, but beat predicting no change between like cases."}], "members": [{"member": "50%: a vacancy of O, with amorphous InGaZnO₄", "note": "In HSE06 these two charges are never the lowest together. In HSE06's charge +6 the group has come apart, as H272 has left it. In HSE06's charge +6 the passivant has left the vacancy's neighbours, and bonds only to O106 and O112. That charge's energies and levels are those of the open vacancy with the passivant beside it. In HSE06's charge +5 the group has come apart, as H272 has left it. In HSE06's charge +5 the passivant has left the vacancy's neighbours, and bonds only to O106 and O112. That charge's energies and levels are those of the open vacancy with the passivant beside it. In HSE06's charge +4 the group has come apart, as H272 has left it. In HSE06's charge +3 the group has come apart, as H272 has left it. In HSE06's charge +2 the group has come apart, as H272 has left it. In HSE06's charge +1 the group has come apart, as H272 has left it. In HSE06's charge 0 the group has come apart, as H272 has left it. With the passivant: In r²SCAN the search found a lower electronic state for charge +4, whose energy is given without a relaxation of its own. With the passivant: In HSE06 these atoms have left their sites in the clean stack, by up to 1.8 Å: in charge +6 and +5, Zn47 and Al179; in charge +4, N271 and Zn47; in charge +3, N271. The energies and levels of such a charge include that rearrangement. With the passivant: In charge +6 and +4 the atoms ended in different forms in HSE06 and r²SCAN, so part of their difference is one of structure. With the passivant: In HSE06's charge +6 and +4 the stack has rebonded well beyond the defect, and an atom over 5 Å away has moved by over 1 Å. Its energy and levels include that rearrangement. With the passivant: In HSE06 the far atoms' potential fits the model of charge +6, +5 and +4 poorly, so its correction is less sure.", "HSE06": 1.71, "HISS": 2.23, "TASK": 0.76, "r²SCAN": 0.54}, {"member": "75%: a vacancy of O, with amorphous In₃GaZn₂O₈", "note": "In HSE06's charge +6 the group has come apart, as H272 has left it. In HSE06's charge +6 the passivant has left the vacancy's neighbours, and bonds only to O112 and O84. That charge's energies and levels are those of the open vacancy with the passivant beside it. In HSE06's charge +5 the group has come apart, as H272 has left it. In HSE06's charge +5 the passivant has left the vacancy's neighbours, and bonds only to O112. That charge's energies and levels are those of the open vacancy with the passivant beside it. In HSE06's charge +4 the group has come apart, as H272 has left it. In HSE06's charge +3 the group has come apart, as H272 has left it. In HSE06's charge +2 the group has come apart, as H272 has left it. With the passivant: In HSE06 these atoms have left their sites in the clean stack, by up to 2.6 Å: in charge +6 and +5, Al179; in charge +4, N271 and Al179. The energies and levels of such a charge include that rearrangement. With the passivant: In HSE06 the far atoms' potential fits the model of charge +6 poorly, so its correction is less sure.", "TASK": 0.09, "r²SCAN": 0.09}]}, {"quantity": "the level +4/+3 with the passivant, in eV over the valence edge of the material that each member names", "methods_and_checks": [{"for": ["50%: a vacancy of O, with amorphous InGaZnO₄"], "about": "Plane-wave PAW DFT, with waves that fade out about a cutoff of 510 eV and end at 561, the one k-point (¼, ¼, ¼) and 0.01 eV of Gaussian smearing. The meta-GGA r²SCAN and the screened hybrid HSE06 each relaxed all the atoms, at a fixed lattice. The learned potential PET-MAD proposed the forms. Each defect is in its lowest held charge, and a group such as OH is whole unless a note says otherwise. A layer's band edges are calculated apart, in the same functional on a k-mesh, and lined up by the potential at its inner atoms. They are the bulk material's, and lack a thin layer's confinement, though a monolayer's are those of the lone sheet. A crystal's have r²SCAN's shift from spin–orbit coupling, which nothing else has, and a glass's lie in the tails of its bands. Against 10 measured activation energies of H₂'s reaction with dangling bonds and of the H's loss, with zero-point terms, HSE06 was 0.35 eV off on average (16% of their size). That missed our marks, but beat predicting no change between like cases. The others' mean misses were: HISS 0.36 eV (17%), r²SCAN 0.39 eV (18%). At the Si and Ge of a channel, its barriers counted from H₂ in the gas were on average 0.33 eV too low (21%), and its energies to free an H atom 0.48 eV too high (18%). Some of the measured barriers count from H₂ dissolved in the oxide, which could move that first error by 0.1 eV (6%) either way. Those are all in Si, SiGe, SiC or SiO₂, and no other material's, passivant's or step's energy was checked. r²SCAN's anharmonic X–H stretches were on average 2.6% from 12 measured ones, some of them on free surfaces. That failed our check, as it did no better between like cases than predicting no change. Against 10 measured levels of dangling bonds at Si and SiC under SiO₂, HSE06 was 0.58 eV off on average (28% of the gap). That failed our check, as it did no better between like cases than predicting no change. On Si its +1/0 levels were on average 0.31 eV too low (28%), and its 0/−1 levels 0.13 eV too high (12%). On SiC those of a C adatom over a second-layer C, which may not be the measured centre, were 2.01 eV too high (62%). Against 46 measured levels of main-group defects in bulk crystals, placed in the middle of such stacks' channels, HSE06 gave a value for 43, and was 0.13 eV off on average (7% of the gap). That missed our marks, but beat predicting no change between like cases. Against 24 measured levels of transition metals placed likewise, HSE06 was 0.18 eV off on average (13% of the gap). That passed our check. Against 9 measured levels in insulators, which are less surely assigned, HSE06 gave a value for 7, and was 0.54 eV off on average (8% of the insulator's calculated gap), mostly too low. That missed our marks, but beat predicting no change between like cases. Against 36 measured valence offsets at insulators, HSE06 was 0.73 eV off on average (36% of their size), mostly too low. That missed our marks, but beat predicting no change between like cases. HSE06's isotropic hyperfine couplings were a median of 22% from 9 measured ones. That missed our marks, but beat predicting no change between like cases."}, {"for": ["75%: a vacancy of O, with amorphous In₃GaZn₂O₈"], "about": "Plane-wave PAW DFT, with waves that fade out about a cutoff of 510 eV and end at 561, the one k-point (¼, ¼, ¼) and 0.01 eV of Gaussian smearing. The meta-GGA r²SCAN and the screened hybrid HSE06 each relaxed all the atoms, at a fixed lattice. The learned potential PET-MAD proposed the forms. Each defect is in its lowest held charge, and a group such as OH is whole unless a note says otherwise. A layer's band edges are calculated apart, in the same functional on a k-mesh, and lined up by the potential at its inner atoms. They are the bulk material's, and lack a thin layer's confinement, though a monolayer's are those of the lone sheet. A crystal's have r²SCAN's shift from spin–orbit coupling, which nothing else has, and a glass's lie in the tails of its bands. Against 10 measured activation energies of H₂'s reaction with dangling bonds and of the H's loss, with zero-point terms, HSE06 was 0.35 eV off on average (16% of their size). That missed our marks, but beat predicting no change between like cases. The others' mean misses were: HISS 0.36 eV (17%), r²SCAN 0.39 eV (18%). At the Si and Ge of a channel, its barriers counted from H₂ in the gas were on average 0.33 eV too low (21%), and its energies to free an H atom 0.48 eV too high (18%). Some of the measured barriers count from H₂ dissolved in the oxide, which could move that first error by 0.1 eV (6%) either way. Those are all in Si, SiGe, SiC or SiO₂, and no other material's, passivant's or step's energy was checked. r²SCAN's anharmonic X–H stretches were on average 2.6% from 12 measured ones, some of them on free surfaces. That failed our check, as it did no better between like cases than predicting no change. Against 10 measured levels of dangling bonds at Si and SiC under SiO₂, HSE06 was 0.58 eV off on average (28% of the gap). That failed our check, as it did no better between like cases than predicting no change. On Si its +1/0 levels were on average 0.31 eV too low (28%), and its 0/−1 levels 0.13 eV too high (12%). On SiC those of a C adatom over a second-layer C, which may not be the measured centre, were 2.01 eV too high (62%). Against 46 measured levels of main-group defects in bulk crystals, placed in the middle of such stacks' channels, HSE06 gave a value for 43, and was 0.13 eV off on average (7% of the gap). That missed our marks, but beat predicting no change between like cases. Against 24 measured levels of transition metals placed likewise, HSE06 was 0.18 eV off on average (13% of the gap). That passed our check. Against 9 measured levels in insulators, which are less surely assigned, HSE06 gave a value for 7, and was 0.54 eV off on average (8% of the insulator's calculated gap), mostly too low. That missed our marks, but beat predicting no change between like cases. Against 36 measured valence offsets at insulators, HSE06 was 0.73 eV off on average (36% of their size), mostly too low. That missed our marks, but beat predicting no change between like cases. HSE06's isotropic hyperfine couplings were a median of 22% from 9 measured ones. That missed our marks, but beat predicting no change between like cases."}], "members": [{"member": "50%: a vacancy of O, with amorphous InGaZnO₄", "note": "In HSE06 these two charges are never the lowest together. In HSE06's charge +6 the group has come apart, as H272 has left it. In HSE06's charge +6 the passivant has left the vacancy's neighbours, and bonds only to O106 and O112. That charge's energies and levels are those of the open vacancy with the passivant beside it. In HSE06's charge +5 the group has come apart, as H272 has left it. In HSE06's charge +5 the passivant has left the vacancy's neighbours, and bonds only to O106 and O112. That charge's energies and levels are those of the open vacancy with the passivant beside it. In HSE06's charge +4 the group has come apart, as H272 has left it. In HSE06's charge +3 the group has come apart, as H272 has left it. In HSE06's charge +2 the group has come apart, as H272 has left it. In HSE06's charge +1 the group has come apart, as H272 has left it. In HSE06's charge 0 the group has come apart, as H272 has left it. With the passivant: In r²SCAN the search found a lower electronic state for charge +4, whose energy is given without a relaxation of its own. With the passivant: In HSE06 these atoms have left their sites in the clean stack, by up to 1.8 Å: in charge +6 and +5, Zn47 and Al179; in charge +4, N271 and Zn47; in charge +3, N271. The energies and levels of such a charge include that rearrangement. With the passivant: In charge +6 and +4 the atoms ended in different forms in HSE06 and r²SCAN, so part of their difference is one of structure. With the passivant: In HSE06's charge +6 and +4 the stack has rebonded well beyond the defect, and an atom over 5 Å away has moved by over 1 Å. Its energy and levels include that rearrangement. With the passivant: In HSE06 the far atoms' potential fits the model of charge +6, +5 and +4 poorly, so its correction is less sure.", "HSE06": 0.92, "TASK": -0.73, "r²SCAN": 0.02}, {"member": "75%: a vacancy of O, with amorphous In₃GaZn₂O₈", "note": "In HSE06 these two charges are never the lowest together. In HSE06's charge +6 the group has come apart, as H272 has left it. In HSE06's charge +6 the passivant has left the vacancy's neighbours, and bonds only to O112 and O84. That charge's energies and levels are those of the open vacancy with the passivant beside it. In HSE06's charge +5 the group has come apart, as H272 has left it. In HSE06's charge +5 the passivant has left the vacancy's neighbours, and bonds only to O112. That charge's energies and levels are those of the open vacancy with the passivant beside it. In HSE06's charge +4 the group has come apart, as H272 has left it. In HSE06's charge +3 the group has come apart, as H272 has left it. In HSE06's charge +2 the group has come apart, as H272 has left it. With the passivant: In HSE06 these atoms have left their sites in the clean stack, by up to 2.6 Å: in charge +6 and +5, Al179; in charge +4, N271 and Al179. The energies and levels of such a charge include that rearrangement. With the passivant: In HSE06 the far atoms' potential fits the model of charge +6 poorly, so its correction is less sure.", "HSE06": 1.35, "HISS": 1.92, "r²SCAN": 0.24}]}, {"quantity": "the level +3/+2 with the passivant, in eV over the valence edge of the material that each member names", "methods_and_checks": [{"for": ["50%: a vacancy of O, with amorphous InGaZnO₄"], "about": "Plane-wave PAW DFT, with waves that fade out about a cutoff of 510 eV and end at 561, the one k-point (¼, ¼, ¼) and 0.01 eV of Gaussian smearing. The meta-GGA r²SCAN and the screened hybrid HSE06 each relaxed all the atoms, at a fixed lattice. The learned potential PET-MAD proposed the forms. Each defect is in its lowest held charge, and a group such as OH is whole unless a note says otherwise. A layer's band edges are calculated apart, in the same functional on a k-mesh, and lined up by the potential at its inner atoms. They are the bulk material's, and lack a thin layer's confinement, though a monolayer's are those of the lone sheet. A crystal's have r²SCAN's shift from spin–orbit coupling, which nothing else has, and a glass's lie in the tails of its bands. Against 10 measured activation energies of H₂'s reaction with dangling bonds and of the H's loss, with zero-point terms, HSE06 was 0.35 eV off on average (16% of their size). That missed our marks, but beat predicting no change between like cases. The others' mean misses were: HISS 0.36 eV (17%), r²SCAN 0.39 eV (18%). At the Si and Ge of a channel, its barriers counted from H₂ in the gas were on average 0.33 eV too low (21%), and its energies to free an H atom 0.48 eV too high (18%). Some of the measured barriers count from H₂ dissolved in the oxide, which could move that first error by 0.1 eV (6%) either way. Those are all in Si, SiGe, SiC or SiO₂, and no other material's, passivant's or step's energy was checked. r²SCAN's anharmonic X–H stretches were on average 2.6% from 12 measured ones, some of them on free surfaces. That failed our check, as it did no better between like cases than predicting no change. Against 10 measured levels of dangling bonds at Si and SiC under SiO₂, HSE06 was 0.58 eV off on average (28% of the gap). That failed our check, as it did no better between like cases than predicting no change. On Si its +1/0 levels were on average 0.31 eV too low (28%), and its 0/−1 levels 0.13 eV too high (12%). On SiC those of a C adatom over a second-layer C, which may not be the measured centre, were 2.01 eV too high (62%). Against 46 measured levels of main-group defects in bulk crystals, placed in the middle of such stacks' channels, HSE06 gave a value for 43, and was 0.13 eV off on average (7% of the gap). That missed our marks, but beat predicting no change between like cases. Against 24 measured levels of transition metals placed likewise, HSE06 was 0.18 eV off on average (13% of the gap). That passed our check. Against 9 measured levels in insulators, which are less surely assigned, HSE06 gave a value for 7, and was 0.54 eV off on average (8% of the insulator's calculated gap), mostly too low. That missed our marks, but beat predicting no change between like cases. Against 36 measured valence offsets at insulators, HSE06 was 0.73 eV off on average (36% of their size), mostly too low. That missed our marks, but beat predicting no change between like cases. HSE06's isotropic hyperfine couplings were a median of 22% from 9 measured ones. That missed our marks, but beat predicting no change between like cases."}, {"for": ["75%: a vacancy of O, with amorphous In₃GaZn₂O₈"], "about": "Plane-wave PAW DFT, with waves that fade out about a cutoff of 510 eV and end at 561, the one k-point (¼, ¼, ¼) and 0.01 eV of Gaussian smearing. The meta-GGA r²SCAN and the screened hybrid HSE06 each relaxed all the atoms, at a fixed lattice. The learned potential PET-MAD proposed the forms. Each defect is in its lowest held charge, and a group such as OH is whole unless a note says otherwise. A layer's band edges are calculated apart, in the same functional on a k-mesh, and lined up by the potential at its inner atoms. They are the bulk material's, and lack a thin layer's confinement, though a monolayer's are those of the lone sheet. A crystal's have r²SCAN's shift from spin–orbit coupling, which nothing else has, and a glass's lie in the tails of its bands. Against 10 measured activation energies of H₂'s reaction with dangling bonds and of the H's loss, with zero-point terms, HSE06 was 0.35 eV off on average (16% of their size). That missed our marks, but beat predicting no change between like cases. The others' mean misses were: HISS 0.36 eV (17%), r²SCAN 0.39 eV (18%). At the Si and Ge of a channel, its barriers counted from H₂ in the gas were on average 0.33 eV too low (21%), and its energies to free an H atom 0.48 eV too high (18%). Some of the measured barriers count from H₂ dissolved in the oxide, which could move that first error by 0.1 eV (6%) either way. Those are all in Si, SiGe, SiC or SiO₂, and no other material's, passivant's or step's energy was checked. r²SCAN's anharmonic X–H stretches were on average 2.6% from 12 measured ones, some of them on free surfaces. That failed our check, as it did no better between like cases than predicting no change. Against 10 measured levels of dangling bonds at Si and SiC under SiO₂, HSE06 was 0.58 eV off on average (28% of the gap). That failed our check, as it did no better between like cases than predicting no change. On Si its +1/0 levels were on average 0.31 eV too low (28%), and its 0/−1 levels 0.13 eV too high (12%). On SiC those of a C adatom over a second-layer C, which may not be the measured centre, were 2.01 eV too high (62%). Against 46 measured levels of main-group defects in bulk crystals, placed in the middle of such stacks' channels, HSE06 gave a value for 43, and was 0.13 eV off on average (7% of the gap). That missed our marks, but beat predicting no change between like cases. Against 24 measured levels of transition metals placed likewise, HSE06 was 0.18 eV off on average (13% of the gap). That passed our check. Against 9 measured levels in insulators, which are less surely assigned, HSE06 gave a value for 7, and was 0.54 eV off on average (8% of the insulator's calculated gap), mostly too low. That missed our marks, but beat predicting no change between like cases. Against 36 measured valence offsets at insulators, HSE06 was 0.73 eV off on average (36% of their size), mostly too low. That missed our marks, but beat predicting no change between like cases. HSE06's isotropic hyperfine couplings were a median of 22% from 9 measured ones. That missed our marks, but beat predicting no change between like cases."}], "members": [{"member": "50%: a vacancy of O, with amorphous InGaZnO₄", "note": "In HSE06 these two charges are never the lowest together. In HSE06's charge +6 the group has come apart, as H272 has left it. In HSE06's charge +6 the passivant has left the vacancy's neighbours, and bonds only to O106 and O112. That charge's energies and levels are those of the open vacancy with the passivant beside it. In HSE06's charge +5 the group has come apart, as H272 has left it. In HSE06's charge +5 the passivant has left the vacancy's neighbours, and bonds only to O106 and O112. That charge's energies and levels are those of the open vacancy with the passivant beside it. In HSE06's charge +4 the group has come apart, as H272 has left it. In HSE06's charge +3 the group has come apart, as H272 has left it. In HSE06's charge +2 the group has come apart, as H272 has left it. In HSE06's charge +1 the group has come apart, as H272 has left it. In HSE06's charge 0 the group has come apart, as H272 has left it. With the passivant: In r²SCAN the search found a lower electronic state for charge +4, whose energy is given without a relaxation of its own. With the passivant: In HSE06 these atoms have left their sites in the clean stack, by up to 1.8 Å: in charge +6 and +5, Zn47 and Al179; in charge +4, N271 and Zn47; in charge +3, N271. The energies and levels of such a charge include that rearrangement. With the passivant: In charge +6 and +4 the atoms ended in different forms in HSE06 and r²SCAN, so part of their difference is one of structure. With the passivant: In HSE06's charge +6 and +4 the stack has rebonded well beyond the defect, and an atom over 5 Å away has moved by over 1 Å. Its energy and levels include that rearrangement. With the passivant: In HSE06 the far atoms' potential fits the model of charge +6, +5 and +4 poorly, so its correction is less sure.", "HSE06": 1.27, "HISS": 2.01, "TASK": 0.01, "r²SCAN": 0.25}, {"member": "75%: a vacancy of O, with amorphous In₃GaZn₂O₈", "note": "In HSE06 these two charges are never the lowest together. In HSE06's charge +6 the group has come apart, as H272 has left it. In HSE06's charge +6 the passivant has left the vacancy's neighbours, and bonds only to O112 and O84. That charge's energies and levels are those of the open vacancy with the passivant beside it. In HSE06's charge +5 the group has come apart, as H272 has left it. In HSE06's charge +5 the passivant has left the vacancy's neighbours, and bonds only to O112. That charge's energies and levels are those of the open vacancy with the passivant beside it. In HSE06's charge +4 the group has come apart, as H272 has left it. In HSE06's charge +3 the group has come apart, as H272 has left it. In HSE06's charge +2 the group has come apart, as H272 has left it. With the passivant: In HSE06 these atoms have left their sites in the clean stack, by up to 2.6 Å: in charge +6 and +5, Al179; in charge +4, N271 and Al179. The energies and levels of such a charge include that rearrangement. With the passivant: In HSE06 the far atoms' potential fits the model of charge +6 poorly, so its correction is less sure.", "HSE06": 0.93, "HISS": 1.4, "TASK": 0.12, "r²SCAN": 0.11}], "agreement": {"margin": 0.05, "HISS against HSE06": {"on_each_member's_sign": {"agree": 2, "disagree": 0}, "on_each_pair's_order": {"agree": 1, "disagree": 0}, "mean_difference": 0.605, "mean_absolute_difference_as_percent_of_the_mean_size": 55.0, "mean_absolute_difference_in_changes_between_members_as_percent_of_their_mean_size": 79.4}, "TASK against HSE06": {"on_each_member's_sign": {"agree": 1, "disagree": 0, "too_close_to_tell": 1}, "on_each_pair's_order": {"agree": 0, "disagree": 1}, "mean_absolute_difference_as_percent_of_the_mean_size": 94.1, "mean_absolute_difference_in_changes_between_members_as_percent_of_their_mean_size": 132.4}, "r²SCAN against HSE06": {"on_each_member's_sign": {"agree": 2, "disagree": 0}, "on_each_pair's_order": {"agree": 1, "disagree": 0}, "mean_difference": -0.92, "mean_absolute_difference_as_percent_of_the_mean_size": 83.6, "mean_absolute_difference_in_changes_between_members_as_percent_of_their_mean_size": 58.8}}}]}